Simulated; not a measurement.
{"formula": "CuMnFeS4", "space_group": "P4_122", "property": "surface energy and work function", "of": {"face": "(1 1 0)", "termination": "half a plane of Cu, with Mn2Fe2S8 at 1.23 Å beneath it as cut"}, "method": {"name": "r²SCAN on a slab", "program": "dft", "known_error": "In our r²SCAN tests on four faces of Fe and Ni, work functions were 0.25 to 1.0 eV too low, and Fe's mean surface energy matched measurement; other magnets' are untested."}, "notes": ["The slab was started in the crystal's magnetic order, and no other was tried at the face.", "The surface stress is rough: in our test on one face of a metal, it went from 0.8 to 1.9 N/m with the mesh and the thickness.", "The moments are sizes, for each element's outermost atoms, however deep those lie. Each is within a sphere whose radius is about 0.4 of its atom's shortest bond, so a change in that bond at the face changes the value by that alone.", "The cut leaves half of one plane on each side, and a face that ends in a whole plane can have very different values.", "The cut breaks 4.1 Cu–S (2.25 to 2.26 Å), 4.1 Fe–S (2.39 Å) and 4.1 Mn–S (2.37 Å) bonds per nm², for the two new faces together.", "The slab is bare and stoichiometric. A learned potential (PET-OMat) chose its cut and starting positions, from which r²SCAN relaxed it. A reconstruction may have been missed, and no other thickness was tried.", "The remaining notes are on the crystal's structure and ground state.", "r²SCAN can give a metal moments that are too large, or that the real one lacks, and can choose the wrong order."], "caution": "Some of these results are doubtful; see the notes after them.", "values": {"surface_energy_J_per_m2": 0.48, "work_function_eV": 5.74, "tensile_surface_stress_averaged_over_directions_N_per_m": 1.3, "outer_atoms_move_out_from_slab_middle_A": {"Cu": -1.93}, "moment_within_spheres_of_topmost_atoms_μB": {"Mn": 3.55, "Fe": 3.09}, "their_moment_within_spheres_in_the_crystal_μB": {"Mn": 3.09, "Fe": 3.6}}, "structure": {"cell": {"a": 6.967, "c": 9.844}, "sites": [["Cu", "4c", 0.2452, 0.2452, 0.375], ["Mn", "4a", 0, 0.2499, 0], ["Fe", "4b", 0.5, 0.2572, 0], ["S", "8d", 0.0147, 0.2461, 0.7613], ["S", "8d", 0.2445, 0.4854, 0.9978]], "relaxed_in": "r²SCAN", "starting_structure": "a calculated one from the Open Quantum Materials Database", "slab": {"atoms": 84, "thickness_A": 14.8, "surface_cell": {"a": 9.85, "b": 9.84, "gamma": 90.0}}}, "ground_state": {"method": "r²SCAN", "program": "dft", "energy_above_hull_meV_per_atom": 46, "magnetic_order": "antiferromagnetic", "kind_of_order_is_decided_in_this_method": false}, "notes_on_the_results": {"notes": ["Relaxing forms new Cu–S bonds of 2.37 Å in place of severed ones.", "It moves Cu atoms by up to 1.9 Å, so the values are of a face that has rearranged, and may no longer end as it was cut.", "Another cut of this face gives 0.49 J/m².", "The remaining notes are on the crystal's structure and ground state.", "The magnetic order is undecided, since the lowest states are too close to rank with confidence.", "The ground state's bands, in r²SCAN, touch or overlap only slightly, and that functional can close a real gap."]}, "run_times": {"this_property": ["The learned potential PET-OMat, first guess at the structure, which DFT may not use (28 atoms): 9 s on 4 vCPUs (Intel Xeon).", "The learned potential PET-OMat, screening and relaxations of candidate slabs, 4 runs: from 51 s (at most 96 atoms, 1 face) to 7.0 min (at most 132 atoms, 5 faces) on 16 vCPUs, summing to 11 min.", "r²SCAN relaxation in a fixed cell, 6 runs (spin-polarised, cell with vacuum): from 3.5 min (56 atoms, 24 k-points, 8 steps) to 13 min (56 atoms, 36 k-points, 9 steps) on 16 vCPUs, summing to 49 min.", "r²SCAN single point, 9 runs (spin-polarised): from 94 s (28 atoms, 448 k-points) to 15 min (84 atoms, 36 k-points, cell with vacuum) on 16 vCPUs, summing to 64 min.", "Together these used 33 vCPU-hours.", "These runs were for 6 cuts of its faces together."]}}